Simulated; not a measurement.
{"formula": "Sr2MnPaS6", "space_group": "P2_1/c", "property": "electric field gradients and quadrupole couplings", "method": {"name": "r²SCAN", "program": "dft", "known_error": "In our tests on 74 crystals, none a known magnet or with a U, 83 quadrupole couplings lay typically 10% from the measured ones, but small ones can be far off, and in four salts with nearly degenerate d orbitals Fe's Mössbauer splittings were mostly 1.6 to 3 times too large."}, "notes": ["The gradients are for atoms at rest. Vzz is the tensor's principal value of largest size. A coupling is the size of eQVzz/h, for the isotope's tabulated quadrupole moment Q (Stone, IAEA, INDC(NDS)-0833, 2021). A site's number counts its element's sites in the structure's order.", "Spin–orbit coupling is left out, which can move the gradients at and beside Pa. In our tests it moved some heavy elements' by next to nothing, and Bi's in Bi₂Se₃ by over half.", "The gradients are those of the magnetic state, whose order, uneven filling of the orbitals or slight distortion can give a site a gradient or an asymmetry that the structure's symmetry forbids. Where it makes a site's atoms differ, the largest is given. An NQR line leaves out the hyperfine field of that order, which would split it.", "The remaining notes are on the crystal's structure and ground state.", "Few compounds of Pa have been made, so a missing competing phase is likelier than usual.", "r²SCAN can give a metal moments that are too large, or that the real one lacks, and can choose the wrong order."], "caution": "Some of these results are doubtful; see the notes after them.", "values": {"sites": {"Sr": {"Vzz_1e21_V_per_m2": -2.53, "asymmetry": 0.34, "isotope": "87Sr", "quadrupole_coupling_size_MHz": 18.6, "highest_NQR_line_MHz": 3.07}, "Mn": {"Vzz_1e21_V_per_m2": -2.49, "asymmetry": 0.33, "Vzz_axis": "towards a neighbouring S", "isotope": "55Mn", "quadrupole_coupling_size_MHz": 19.9, "highest_NQR_line_MHz": 5.84}, "Pa": {"Vzz_1e21_V_per_m2": null}, "S1": {"Vzz_1e21_V_per_m2": -2.49, "asymmetry": 0.47, "isotope": "33S", "quadrupole_coupling_size_MHz": 4.17, "highest_NQR_line_MHz": 2.16}, "S2": {"Vzz_1e21_V_per_m2": 6.35, "asymmetry": 0.25, "isotope": "33S", "quadrupole_coupling_size_MHz": 10.7, "highest_NQR_line_MHz": 5.38}, "S3": {"Vzz_1e21_V_per_m2": 6.49, "asymmetry": 0.06, "isotope": "33S", "quadrupole_coupling_size_MHz": 10.9, "highest_NQR_line_MHz": 5.45}}}, "structure": {"cell": {"a": 6.779, "b": 7.25, "c": 11.756, "beta": 124.81}, "sites": [["Sr", "4e", 0.2249, 0.0803, 0.7488], ["Mn", "2a", 0, 0, 0], ["Pa", "2d", 0.5, 0, 0.5], ["S", "4e", 0.1423, 0.1962, 0.4499], ["S", "4e", 0.2494, 0.6888, 0.4548], ["S", "4e", 0.3296, 0.0182, 0.2354]], "relaxed_in": "r²SCAN", "starting_structure": "a calculated one from the Alexandria database"}, "ground_state": {"method": "r²SCAN", "program": "dft", "energy_above_hull_meV_per_atom": 13, "magnetic_order": "ferromagnetic", "kind_of_order_is_decided_in_this_method": false}, "notes_on_the_results": {"notes": ["In 10²¹ V/m², Vzz comes out as −23.0 (asymmetry 0.23) at Pa. That isn't given as a value, since the f shell may be partly filled, and this calculation can't be relied on for which of its orbitals are filled.", "By Löwdin's projections, Mn's d orbitals hold 5.31 electrons, and dxy + dx²−y² − (dxz + dyz)/2 − dz² is −0.19, with z along the axis of Vzz. These counts move charge from anions to cations, so they compare only between sites with like neighbours, and to about 0.03 electron. A positive imbalance makes Vzz more positive, but uneven p orbitals, which aren't counted, often outweigh it.", "At Sr, S1, S2 and S3, a coarser mesh of k-points may change the gradient by up to a quarter, or by 0.04 × 10²¹ V/m² where it is small.", "The remaining notes are on the crystal's structure and ground state.", "The magnetic order is undecided, since the lowest states are too close to rank with confidence.", "The ground state's bands, in r²SCAN, touch or overlap only slightly, and that functional can close a real gap."]}, "run_times": {"this_property": ["r²SCAN single point with electric field gradients, 2 runs (20 atoms, spin-polarised): 28 s (200 k-points) and 3.3 min (420 k-points) on 16 vCPUs.", "r²SCAN single point (20 atoms, 192 k-points, spin-polarised): 37 s on 16 vCPUs (AMD EPYC).", "Together these used 70 vCPU-minutes."]}}